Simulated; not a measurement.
{"formula": "Ba3Cr2O8", "space_group": "R-3m", "property": "the electronic and static permittivities, Born charges and optical vibrations at Γ", "method": {"name": "the dielectric response, starting from the crystal as relaxed in r²SCAN+rVV10", "program": "our DFT code", "run_in": "r²SCAN+U+rVV10, with HSE06's ε∞", "as_run": ["In r²SCAN+rVV10 the gap is under 0.3 eV, so the crystal was relaxed again in r²SCAN+U+rVV10, with a U of 1 eV on Cr. Its cell is then 0.1% larger, and its gap on the k-mesh is 0.43 eV."], "in_general": "Perturbation theory gives the electronic permittivity and, except in most magnets, the Born charges. Where it can't take the ground state's functional, another stands in. Harmonic vibrations give the ions' part. Against measurements, r²SCAN's electronic permittivity was typically 5% off (HSE06's 2%), at worst 31% high or 66% low, and the top frequency 3%. Across 120 crystals, r²SCAN's static permittivity was typically 4% off below 20, and 21% above. Our DFT code gives the electrons' response and force constants. A repeat uses VASP. Our own scripts take slopes where runs give only forces or Berry phases, impose symmetry and sum rules, find the modes, and apply Gonze and Lee's formulas."}, "caution": "Some of these results are doubtful; see the notes after them.", "structure": {"cell": {"a": 5.706, "c": 21.327}, "sites": [["Ba", "3a", 0, 0, 0], ["Ba", "6c", 0, 0, 0.2058], ["Cr", "6c", 0, 0, 0.407], ["O", "6c", 0, 0, 0.3282], ["O", "18h", 0.1615, 0.8385, 0.5655]], "relaxed_in": "r²SCAN+rVV10", "starting_structure": "a measured one from the Crystallography Open Database"}, "values": {"electronic_permittivity": "3.76 (in HSE06, on the structure from r²SCAN+U+rVV10)", "static_permittivity": 23.3, "refractive_index": "1.938 (in HSE06, on the structure from r²SCAN+U+rVV10)", "birefringence": "0.009 (in HSE06, on the structure from r²SCAN+U+rVV10)", "lowest_optical_vibration_at_Γ_in_cm⁻¹": "40 (in r²SCAN+U+rVV10)", "highest_vibration_at_Γ_without_the_longitudinal_shift_in_cm⁻¹": "856 (in r²SCAN+U+rVV10)", "highest_vibration_at_Γ_with_the_longitudinal_shift_in_cm⁻¹": 920}, "notes_on_the_results": {"notes": ["In r²SCAN+rVV10 the gap is under 0.3 eV, so the crystal was relaxed again in r²SCAN+U+rVV10, with a U of 1 eV on Cr. Its cell is then 0.1% larger, and its gap on the k-mesh is 0.43 eV.", "Our DFT code calculated the vibrations at Γ and the Born charges in r²SCAN+U+rVV10, from the forces and the Berry phases with atoms moved, for the relaxed crystal, in its magnetic order and averaged over that order's domains. Perturbation theory here doesn't take that functional with spin, so the electronic permittivity is HSE06's, on the same structure. In our tests HSE06's electronic permittivity was 5% below the measured one in MnO, and 7 to 25% below PBEsol+U's in four oxides.", "Electronic permittivity ε∞, with the ions held: 3.74 in the plane of a and b and 3.78 along c, with a mean of 3.76. Well below the gap and above the vibrations, the mean gives a refractive index of 1.938, and the birefringence is 0.009, with the higher index for a field along c.", "Born charges in e, as means over directions: Ba1 +2.72 (principal values +2.33, +2.92 and +2.92), Ba2 +3.10 (principal values +2.86, +2.86 and +3.56), Cr +3.53, O1 −1.87 (principal values −3.39, −1.11 and −1.11), O2 −2.04 (principal values −3.34, −1.41 and −1.38).", "Static permittivity, with the ions free and the cell held: 29.6 in the plane of a and b and 10.6 along c, with a mean of 23.3. Of the 19.5 that the ions add to the mean, 10.9 comes from the vibration at 40 cm⁻¹ (kinetic energy 61% Ba and 37% O), 4.24 from that at 110 cm⁻¹ (57% Ba and 33% O) and 1.65 from that at 168 cm⁻¹ (36% Ba, 33% O and 31% Cr). The polar vibrations' mean frequency, weighted by what each adds and taken over inverse squares, is 52 cm⁻¹.", "Optical vibrations at Γ, without the longitudinal shift, run from 40 to 856 cm⁻¹, and number 36. The lowest one's kinetic energy is 61% Ba and 37% O, and the highest one's 95% O. With the field that a long polar wave brings, the highest frequency in any direction is 920 cm⁻¹, and that vibration's kinetic energy is 74% O and 26% Cr.", "For comparison, the crystal was relaxed again and calculated wholly in PBEsol, with a U of 2.8 eV on Cr, without dispersion forces. Its volume there is 1.1% smaller. That gives a mean electronic permittivity of 4.99 and no firm static one, with the lowest vibration at 28i cm⁻¹."], "on_the_method": {"caveats": ["Our DFT code calculated the vibrations at Γ and the Born charges in r²SCAN+U+rVV10, from the forces and the Berry phases with atoms moved, for the relaxed crystal, in its magnetic order and averaged over that order's domains. Perturbation theory here doesn't take that functional with spin, so the electronic permittivity is HSE06's, on the same structure. In our tests HSE06's electronic permittivity was 5% below the measured one in MnO, and 7 to 25% below PBEsol+U's in four oxides."]}}, "run_times": {"this_calculation": ["Our DFT code, r²SCAN+U+rVV10 single point, 3 runs (26 atoms, spin-polarised): from 13 s (30 k-points) to 30 s (120 k-points) on 16 vCPUs (AMD EPYC), summing to 59 s.", "Our DFT code, r²SCAN+U+rVV10 search for the lowest filling of the orbitals (26 atoms, 9 k-points, spin-polarised, light settings): 4.2 min on 4 vCPUs (AMD EPYC).", "Our DFT code, r²SCAN+U+rVV10 relaxation, 2 runs (26 atoms, spin-polarised): 45 s (120 k-points, 2 steps) and 68 s (50 k-points, 7 steps) on 16 vCPUs (AMD EPYC).", "Our DFT code, r²SCAN+U+rVV10 single point with band energies, 2 runs (26 atoms, 120 k-points, spin-polarised): 27 s (bands at 21 k-points) and 66 s (bands at 106 k-points) on 16 vCPUs (AMD EPYC).", "Our DFT code, r²SCAN+U+rVV10 finite-difference Γ-point phonons with their ground state (26 atoms, 120 k-points, spin-polarised): 89 min on 16 vCPUs (AMD EPYC).", "Our DFT code, r²SCAN+U+rVV10 finite-difference Γ-point phonons with their ground state (26 atoms, 405 k-points, spin-polarised): 1.9 h on 32 vCPUs (AMD EPYC).", "Our DFT code, r²SCAN+U+rVV10 single point with Berry-phase polarisation, 25 runs (26 atoms, 7×7×7 k-mesh, spin-polarised): 3.2 to 24 min each on 32 vCPUs, summing to 3.0 h.", "Our DFT code, HSE06 single point (26 atoms, 24 k-points, spin-polarised): 9.2 min on 16 vCPUs (Intel Xeon).", "Our DFT code, HSE06 DFPT permittivity and Born charges with their ground state (26 atoms, 24 k-points, spin-polarised): 55 min on 32 vCPUs (AMD EPYC).", "Our DFT code, PBEsol+U single point, 2 runs (26 atoms, 30 k-points, spin-polarised): 48 to 49 s each on 4 vCPUs (AMD EPYC).", "Our DFT code, PBEsol+U single point (26 atoms, 120 k-points, spin-polarised): 52 s on 16 vCPUs (AMD EPYC).", "Our DFT code, PBEsol+U search for the lowest filling of the orbitals (26 atoms, 9 k-points, spin-polarised, light settings): 2.2 min on 4 vCPUs (AMD EPYC).", "Our DFT code, PBEsol+U relaxation, 2 runs (26 atoms, spin-polarised): 61 s (120 k-points, 2 steps) and 86 s (50 k-points, 10 steps) on 16 vCPUs (AMD EPYC).", "Our DFT code, PBEsol+U single point with band energies, 2 runs (26 atoms, 120 k-points, spin-polarised): 26 s (bands at 20 k-points) and 51 s (bands at 102 k-points) on 16 vCPUs (AMD EPYC).", "Our DFT code, PBEsol+U DFPT Γ-point phonons, permittivity and Born charges with their ground state (26 atoms, 120 k-points, 320-point k-mesh for the field's response in a reduced basis, spin-polarised): 2.3 h on 32 vCPUs (Intel Xeon).", "Together these used 287 vCPU-hours."]}}